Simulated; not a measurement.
{"series": "MoBr4* + Si* → MoBr3* + SiBr* on Mo₃Si(110)", "what_changes": "the layer that covers the face", "about": "These values are gathered from the members' own records, and the series may have further members that aren't given here. A pair of members is compared in the methods that have both. The methods disagree on it if two put it in opposite orders, each by more than any stated margin, and it's otherwise too close to tell if one is within that margin. Signs are counted likewise. A percentage is null where the mean size is within the margin. Agreement between methods doesn't show that they're right.", "quantities": [{"quantity": "the top above the reactants, in eV", "methods_and_checks": ["Plane-wave PAW DFT. rev-vdW-DF2 made the structures and vibrations, from starts that learned potentials proposed, and r²SCAN+rVV10, optB88-vdW and RPBE are single points on those structures. optB88-vdW is close kin to rev-vdW-DF2, so their agreement shows little. RPBE has no dispersion, so it binds large fragments too weakly, to the slab and to each other. A star marks what is adsorbed. Energies are electronic, with no zero-point energy unless they say so. PET-MAD ran with D3 dispersion. A covered cell keeps its whole layer, and no barrier to getting through that is counted. Against 15 barriers of small molecules on Ru, Rh, Ir and NiAl, derived from measurements (three are those of functionals that match molecular beams, one of them RPBE), the mean absolute error was 0.41 eV (46% of the mean size) in rev-vdW-DF2, 0.50 (55%) in r²SCAN+rVV10, 0.35 (39%) in optB88-vdW and 0.16 (18%) in RPBE. On average rev-vdW-DF2 put the 7 from the gas 0.56 eV (77%) too low, the 5 splittings on the surface 0.29 eV (31%) too low and the 3 recombinations 0.28 eV (22%) too high. In rev-vdW-DF2, 29 differences between them of over 0.2 eV (0.87 on average) were 58% off, and 86% had the right sign. So rev-vdW-DF2 missed our pass mark (0.2 eV and 25%, with differences under 50% off and 85% right in sign). RPBE met it. Trends between faces are barely tested. No measured case had a halogen, a precursor or a large ligand, or was on Mo or a silicide. That check is of clean faces. Among spectators only two values were checked, water's binding among O on Ru and CO's barrier to burning among O on Rh (with 0.44 of a layer, against the measured 0.5), and the mean absolute error was 0.18 eV (20% of the mean size) in rev-vdW-DF2, 0.33 (37%) in r²SCAN+rVV10, 0.18 (21%) in optB88-vdW and 0.27 (30%) in RPBE. These are too few for a pass."], "members": [{"member": "none", "rev-vdW-DF2": 0.48, "r²SCAN+rVV10": 0.53, "optB88-vdW": 0.45, "RPBE": 0.42}, {"member": "Si*, 12 in the cell, or 8.9 a nm²", "note": "On the lowest proposed path DFT couldn't converge this step's saddle, so the barrier is only an estimate, which may be too high or too low. Its own record lists doubts.", "rev-vdW-DF2": 0.77, "r²SCAN+rVV10": 0.95, "optB88-vdW": 0.64, "RPBE": 0.79}], "agreement": {"margin": 0.05, "all methods but RPBE": {"on_each_member's_sign": {"agree": 2, "disagree": 0}, "on_each_pair's_order": {"agree": 1, "disagree": 0}}, "all methods": {"on_each_member's_sign": {"agree": 2, "disagree": 0}, "on_each_pair's_order": {"agree": 1, "disagree": 0}}, "r²SCAN+rVV10 against rev-vdW-DF2": {"on_each_member's_sign": {"agree": 2, "disagree": 0}, "on_each_pair's_order": {"agree": 1, "disagree": 0}, "mean_difference": 0.115, "mean_absolute_difference_as_percent_of_the_mean_size": 18.4, "mean_absolute_difference_in_changes_between_members_as_percent_of_their_mean_size": 44.8}, "optB88-vdW against rev-vdW-DF2": {"on_each_member's_sign": {"agree": 2, "disagree": 0}, "on_each_pair's_order": {"agree": 1, "disagree": 0}, "mean_difference": -0.08, "mean_absolute_difference_as_percent_of_the_mean_size": 12.8, "mean_absolute_difference_in_changes_between_members_as_percent_of_their_mean_size": 34.5}, "RPBE against rev-vdW-DF2": {"on_each_member's_sign": {"agree": 2, "disagree": 0}, "on_each_pair's_order": {"agree": 1, "disagree": 0}, "mean_difference": -0.02, "mean_absolute_difference_as_percent_of_the_mean_size": 6.4, "mean_absolute_difference_in_changes_between_members_as_percent_of_their_mean_size": 27.6}}}]}